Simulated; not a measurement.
{"formula": "Sr2Pd3PtSn4", "space_group": "P-4m2", "property": "relaxed structure and formation energy", "method": {"name": "r²SCAN", "program": "our DFT code", "known_error": "On alloys and other crystals with few anions or none in our tests, it missed measured formation enthalpies by 0.05 eV per atom and volumes by 1.5% on average. Its competing phases and elements may have used any of our builds. Put on one zero, their energies agreed within 0.13 meV per atom in nine of ten, but about one magnetic run in fifty ended in another state."}, "notes": ["A learned potential took the relaxation's first steps, and DFT finished it. No distortion of lower symmetry was looked for, except any that an order of spins or orbitals brings, so the crystal may be unstable against one.", "The values with spin–orbit coupling rest on a further run, with no atom moved. All the others leave it out. In our tests on six compounds, our DFT code and VASP differed by 0.01 eV per atom on average in the coupling's effect on the formation energy.", "The hull is built from a list of measured and predicted phases of these elements, in the same method. Most of those were relaxed by a learned potential and then loosely by DFT, which in a few left the potential's cell as it was.", "In our tests the cohesive energies of 22 transition metals missed by 0.4 eV per atom on average, and a compound carries its elements' errors in proportion.", "The states at the Fermi level are averaged over about 0.1 eV.", "A label such as Pd1 counts that element's sites, in the structure's order.", "The formation energy is relative to fcc Sr (ferromagnetic in r²SCAN, unlike the real metal; the moments lower that metal by about 8 meV per Sr atom), fcc Pd (ferromagnetic in r²SCAN, unlike the real metal; the moments lower that metal by about 10 meV per Pd atom), fcc Pt and grey Sn.", "Our list of phases has no other structure of this formula, so none was compared.", "r²SCAN puts grey tin, the reference for Sn, about 0.1 eV per atom too far below white tin, the metal (against the real difference in Mehl et al., arXiv:2010.07168). So a metal's formation energy can be about 0.1 eV too high for each Sn atom, as our fit to measured intermetallics also finds, with a wide scatter. That changes its energy above the hull only where elemental Sn is a competing phase."], "values": {"formation_energy_eV_per_atom": -0.768, "energy_above_hull_meV_per_atom": 11, "cohesive_energy_eV_per_atom": 4.23, "band_gap_eV": 0.0, "states_at_fermi_level_per_eV_per_atom": 0.44, "unenhanced_sommerfeld_coefficient_mJ_per_K2_per_mol_of_atoms": 1.04, "density_g_per_cm3": 8.32, "volume_Å3_per_atom": 23.23, "magnetic_order": "none", "formation_energy_with_spin_orbit_eV_per_atom": -0.757, "band_gap_with_spin_orbit_eV": 0.0, "states_at_fermi_level_with_spin_orbit_per_eV_per_atom": 0.45, "dimensions_of_bonding": 3, "is_polar": false, "nearest_neighbours_Å": {"Pd–Sn": 2.67, "Pt–Sn": 2.67, "Sr–Pd": 3.52}, "neighbours": {"Sr": "6 Pd (2 at 3.52 and 4 at 3.53 Å), 2 Pt at 3.52 Å and 8 Sn (4 at 3.53 and 4 at 3.62 Å) [1 more Sn at 4.00 Å]", "Pd1": "4 Sn at 2.67 Å, 4 Pt at 3.27 Å and 4 Sr at 3.52 Å", "Pd2": "5 Sn (1 at 2.67 and 4 at 2.72 Å) and 4 Sr at 3.53 Å", "Pt": "4 Sn at 2.67 Å, 4 Pd at 3.27 Å and 4 Sr at 3.52 Å", "Sn1 and Sn2": "4 Pd at 2.72 Å, 4 Sn at 3.27 Å and 4 Sr at 3.62 Å [distorted cuboctahedron]", "Sn3": "3 Pd at 2.67 Å, 2 Pt at 2.67 Å and 4 Sr at 3.53 Å [1 more Sr at 4.00 Å]"}, "lowest_mixture_of_other_formulas": [{"formula": "SrPd2Sn2", "space_group": "P2_1/m", "share_of_atoms": 0.667, "formation_energy_eV_per_atom": -0.747, "structure_is_from": "OQMD"}, {"formula": "Sr2PdPt3Sn4", "space_group": "P-4m2", "share_of_atoms": 0.333, "formation_energy_eV_per_atom": -0.843, "structure_is_from": "Alexandria"}], "energy_above_that_mixture_meV_per_atom": 11}, "structure": {"cell": {"a": 4.619, "c": 10.887}, "sites": [["Sr", "2g", 0, 0.5, 0.2445], ["Pd", "1a", 0, 0, 0], ["Pd", "2g", 0, 0.5, 0.6318], ["Pt", "1b", 0.5, 0.5, 0], ["Sn", "1c", 0.5, 0.5, 0.5], ["Sn", "1d", 0, 0, 0.5], ["Sn", "2g", 0, 0.5, 0.8773]], "relaxed_in": "r²SCAN", "before_relaxation": {"source": "a calculated one from the Alexandria database", "space_group": "P-4m2", "cell": {"a": 4.636, "c": 11.048}, "sites": [["Sr", "2g", 0, 0.5, 0.2449], ["Pd", "1a", 0, 0, 0], ["Pd", "2g", 0, 0.5, 0.6338], ["Pt", "1b", 0.5, 0.5, 0], ["Sn", "1c", 0.5, 0.5, 0.5], ["Sn", "1d", 0, 0, 0.5], ["Sn", "2g", 0, 0.5, 0.8764]]}}, "notes_on_the_results": {"notes": ["No lower state came from starting with parallel spins."]}, "run_times": {"relaxation_and_ground_state": ["The learned potential PET-MAD, first guess at the structure, which DFT may not use (10 atoms): 12 s on 4 vCPUs (Intel Xeon).", "Our DFT code, r²SCAN single point, 5 runs (10 atoms): from 14 s (128 k-points, light settings) to 32 s (384 k-points) on 4 vCPUs (AMD EPYC), summing to 1.8 min.", "Our DFT code, r²SCAN relaxation (10 atoms, 192 k-points, 6 steps): 20 s on 16 vCPUs (AMD EPYC).", "Our DFT code, r²SCAN single point with band energies (10 atoms, 196 k-points, bands at 111 k-points): 21 s on 16 vCPUs (AMD EPYC).", "Our DFT code, r²SCAN single point with density of states (10 atoms, 147 k-points, 1,176-point k-mesh for the density of states): 20 s on 16 vCPUs (AMD EPYC).", "Our DFT code, r²SCAN+SOC single point with density of states (10 atoms, 147 k-points, 1,176-point k-mesh for the density of states): 50 s on 16 vCPUs (AMD EPYC).", "Together these used 37 vCPU-minutes."]}}